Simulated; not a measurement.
{"formula": "Sc5FeZn4", "space_group": "P4/mmm", "property": "magnetic ordering temperature, exchange couplings and magnons", "method": {"name": "r²SCAN linear response, with a classical Monte Carlo", "program": "The DFT code and UppASD 6.0.2"}, "notes": ["The spins are turned slightly, with all the electrons free to relax, and the energy is mapped on E = −Σ J e·e over pairs of unit vectors, so a positive J favours parallel spins.", "The Curie–Weiss temperature is much rougher than an ordering temperature, and can have the wrong sign where couplings compete.", "A coupling's neighbours are the number of such pairs that an atom of its first site has, on average.", "An element's sites are numbered as they come in the structure.", "The remaining notes are on the crystal's structure and ground state.", "r²SCAN puts the magnetic metals Cr, Fe and Co too low in energy beside many of their compounds, so one that has been made can seem unstable, most of all where that element is among its competing phases.", "r²SCAN can give a metal moments that are too large, or that the real one lacks, and can choose the wrong order."], "caution": "Some of these results are doubtful; see the notes after them.", "structure": {"cell": {"a": 3.3, "c": 16.634}, "sites": [["Sc", "1a", 0, 0, 0], ["Sc", "2g", 0, 0, 0.202], ["Sc", "2g", 0, 0, 0.4075], ["Fe", "1d", 0.5, 0.5, 0.5], ["Zn", "2h", 0.5, 0.5, 0.1007], ["Zn", "2h", 0.5, 0.5, 0.3041]], "relaxed_in": "r²SCAN", "starting_structure": "a calculated one from the Alexandria database"}, "values": {"neel_temperature_K": 665, "mean_field_temperature_K": 1170, "curie_weiss_temperature_K": 1150, "model_keeps_the_order": true, "magnon_bandwidth_meV": 455, "mean_spins_by_hirshfeld_partitioning_μB": {"Fe": 2.14}, "chief_couplings": [{"pair": "Fe–Fe", "distance_Å": 3.3, "neighbours": 4, "spins": "parallel", "J_meV": 59.7}, {"pair": "Fe–Fe", "distance_Å": 4.67, "neighbours": 4, "spins": "parallel", "J_meV": 6.4}, {"pair": "Fe–Fe", "distance_Å": 6.6, "neighbours": 4, "spins": "parallel", "J_meV": 7.8}, {"pair": "Fe–Fe", "distance_Å": 17.28, "neighbours": 8, "spins": "opposed", "J_meV": -0.7}]}, "ground_state": {"method": "r²SCAN", "program": "dft", "energy_above_hull_meV_per_atom": 41, "magnetic_order": "antiferromagnetic"}, "notes_on_the_results": {"notes": ["In this calculation it is a metal. The moment on Sc3 (0.51 μB) counts as induced, and not as a spin. Induced moments are by Hirshfeld's partitioning. The spins of Fe are given the atoms' own moments, by Hirshfeld's partitioning, since the DFT code's figure for the moment that turns with each is much smaller, or of the other sign. The magnons depend on that choice, and are rough.", "All of one atom's couplings add up to: Fe +303 meV. In such a sum each counts as positive where it favours this order. The model fades them out between 12 and 24 Å, and each sum is of the faded ones, though the chief couplings are given whole. In the model, parallel spins lie 2.4 meV per spin above this order, with the structure held.", "In the model this order is stable against every small turn, so no spiral, canting or other order lies lower.", "In one direction its order has next to no stiffness, since its layers or chains are hardly coupled or since couplings cancel, and a lone layer or chain of such spins never quite orders. So the Monte Carlo's figure is only an estimate: the temperature at which the order spreads across the finite sample that was simulated, or across one of its layers. Whether and where the real crystal orders would depend on its anisotropy and on quantum fluctuations, which are left out.", "The magnons are from linear spin-wave theory without anisotropy, and long waves travel at 11 km/s in the fastest direction. The long waves' speed in the slowest direction couldn't be settled. But the long waves depend too much on distant couplings for that to be given as a value. The higher magnons would be broadened by the electrons' spin flips.", "The response is on a k-mesh of 242 points, with a smearing of 0.1 eV.", "A metal's distant couplings converge slowly. In our test on 142 metals of up to 16 atoms, by the force theorem, a k-mesh 1.5 times as fine, with the couplings faded out by 36 Å, changed the mean-field temperature by a median 1%. It changed those stiffnesses and magnon speeds that we would give as values by a median 3%, and one in ten by over 14%, and it reversed the order's stability against small turns in 9 of the metals.", "With all its spins parallel, the crystal lies 5.0 meV per spin above this order in r²SCAN, which is far more than in the model. The long magnons' speed rests on that energy, so the model's is doubtful."]}, "run_times": {"this_property": ["r²SCAN single point (20 atoms, 64 k-points, spin-polarised, light settings): 30 s on 4 vCPUs (AMD EPYC).", "r²SCAN single point with exchange couplings (20 atoms, 242 k-points, spin-polarised): 4.9 min on 16 vCPUs (Intel Xeon).", "UppASD, classical Heisenberg Monte Carlo temperature scan with the model's ground state and spin waves (2 spins and 346 couplings per cell, supercells of some thousands of spins): 5.4 min on 2 vCPUs (Intel Xeon).", "Together these used 92 vCPU-minutes."]}}